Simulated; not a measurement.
{"series": "Decomposition of MCl2 in the gas", "what_changes": "the metal M", "about": "These values are gathered from the members' own records, and the series may have further members that aren't given here. A pair of members is compared in the methods that have both. The methods disagree on it if two put it in opposite orders, each by more than any stated margin, and it's otherwise too close to tell if one is within that margin. Signs are counted likewise. A percentage is null where the mean size is within the margin. Agreement between methods doesn't show that they're right.", "quantities": [{"quantity": "log10 of the forward rate per second of the first step of decomposition, or of a ceiling on it, at 300 °C", "methods_and_checks": ["Single points in Gaussian bases in the DFT code, on PBE0-D3(BJ) structures, for the single steps that a search with the learned potential OrbMol-v2 found likeliest. Saddles have transition-state theory's rates, and bonds that break without one a ceiling, from rejoining at every collision. The rates are for 10 Pa of the vapour in 100 Pa of N2, and are forward ones alone, so less is lost where the products rejoin. Surfaces, chains and routes of several steps aren't counted, and can be far faster. Against 5 measured rates of silanes' and aluminium alkyls' eliminations at high pressure, the rates were off by a mean factor of 18.1 in ωB97M-V, 19.8 in PBE0-D3(BJ) and 86.0 in r²SCAN-D4. As free-energy barriers, in ωB97M-V, 8 differences between them of over 0.2 eV (0.68 on average) were 29% off, and 100% had the right sign. So ωB97M-V missed our pass mark (tenfold, with differences under 50% off and 85% right in sign). No transition metal's rate was checked, nor the slowing at low pressure."], "members": [{"member": "CoCl2", "note": "In ωB97M-V at 300 °C the fastest is CoCl2 → CoCl + Cl, which has only a ceiling. Each channel is weighted by the share of the formula units that are in its reactant. Its own record has doubts.", "ωB97M-V": -26.0, "PBE0-D3(BJ)": -26.8, "r²SCAN-D4": -27.6, "ωB97M(2)": -25.6, "CCSD(T)": -27.6}, {"member": "NiCl2", "note": "In ωB97M-V at 300 °C the fastest is NiCl2 → NiCl + Cl, which has only a ceiling. The vapour is then mostly oligomers, whose own channels weren't calculated, so this is only the route through the few single molecules, and not the vapour's rate. Its own record has doubts.", "ωB97M-V": -21.9, "PBE0-D3(BJ)": -23.2, "r²SCAN-D4": -26.2, "ωB97M(2)": -20.9, "CCSD(T)": -24.1}, {"member": "ZnCl2", "note": "In ωB97M-V at 300 °C the fastest is ZnCl2 → ZnCl + Cl, which has only a ceiling. It's for single molecules, with no oligomer counted.", "ωB97M-V": -27.7, "PBE0-D3(BJ)": -26.9, "r²SCAN-D4": -27.3, "ωB97M(2)": -27.4, "CCSD(T)": -27.8}, {"member": "PtCl2", "note": "In ωB97M-V at 300 °C the fastest is PtCl2 → PtCl + Cl, which has only a ceiling. It's for single molecules, with no oligomer counted. Its own record has doubts.", "ωB97M-V": -18.5, "PBE0-D3(BJ)": -20.7, "r²SCAN-D4": -23.2, "ωB97M(2)": -19.6, "CCSD(T)": -19.0}], "agreement": {"margin": 0.5, "all methods": {"on_each_member's_sign": {"agree": 4, "disagree": 0}, "on_each_pair's_order": {"agree": 5, "disagree": 0, "too_close_to_tell": 1}}, "PBE0-D3(BJ) against ωB97M-V": {"on_each_member's_sign": {"agree": 4, "disagree": 0}, "on_each_pair's_order": {"agree": 5, "disagree": 0, "too_close_to_tell": 1}, "mean_difference": -0.875, "mean_absolute_difference_as_percent_of_the_mean_size": 5.4, "mean_absolute_difference_in_changes_between_members_as_percent_of_their_mean_size": 30.0}, "r²SCAN-D4 against ωB97M-V": {"on_each_member's_sign": {"agree": 4, "disagree": 0}, "on_each_pair's_order": {"agree": 5, "disagree": 0, "too_close_to_tell": 1}, "mean_difference": -2.55, "mean_absolute_difference_as_percent_of_the_mean_size": 11.7, "mean_absolute_difference_in_changes_between_members_as_percent_of_their_mean_size": 56.8}, "ωB97M(2) against ωB97M-V": {"on_each_member's_sign": {"agree": 4, "disagree": 0}, "on_each_pair's_order": {"agree": 6, "disagree": 0}, "mean_difference": 0.15, "mean_absolute_difference_as_percent_of_the_mean_size": 3.0, "mean_absolute_difference_in_changes_between_members_as_percent_of_their_mean_size": 20.2}, "CCSD(T) against ωB97M-V": {"on_each_member's_sign": {"agree": 4, "disagree": 0}, "on_each_pair's_order": {"agree": 5, "disagree": 0, "too_close_to_tell": 1}, "mean_difference": -1.1, "mean_absolute_difference_as_percent_of_the_mean_size": 4.7, "mean_absolute_difference_in_changes_between_members_as_percent_of_their_mean_size": 23.3}}}]}